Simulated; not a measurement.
{"formula": "RbBaInAs2", "space_group": "C2/m", "property": "relaxed structure and formation energy", "method": {"name": "r²SCAN+rVV10", "program": "dft"}, "notes": ["A learned potential took the relaxation's first steps, and DFT finished it. No distortion of lower symmetry was looked for, except any that an order of spins or orbitals brings, so the crystal may be unstable against one.", "The hull is built from a list of measured and predicted phases of these elements, in the same method. Most of those were relaxed by a learned potential and then loosely by DFT, which in a few left the potential's cell as it was.", "A label such as As1 counts that element's sites, in the structure's order.", "The formation energy is relative to bcc Rb, bcc Ba, fcc In and grey As.", "Our list of phases has no other structure of this formula, so none was compared."], "caution": "Some of these results are doubtful; see the notes after them.", "values": {"formation_energy_eV_per_atom": -0.825, "energy_above_hull_meV_per_atom": 66, "cohesive_energy_eV_per_atom": 3.19, "band_gap_eV": 0.36, "gap_is_direct": false, "least_direct_gap_eV": 0.4, "density_g_per_cm3": 4.64, "volume_Å3_per_atom": 34.92, "magnetic_order": "none", "dimensions_of_bonding": 3, "is_polar": false, "nearest_neighbours_Å": {"In–As": 2.66, "Ba–As": 3.2, "Rb–As": 3.38}, "neighbours": {"Rb": "4 As (3 at 3.38 and 1 at 3.66 Å) [RbAs₄, with angles of 85, 108 and 136°]", "Ba": "5 As (3 at 3.20 and 2 at 3.33 Å) [BaAs₅ square pyramid]", "In": "4 As (1 at 2.66, 1 at 2.73 and 2 at 2.81 Å) [InAs₄ tetrahedron, angles 101 to 113°]", "As1": "2 In at 2.81 Å (109° apart), 3 Ba (1 at 3.20 and 2 at 3.33 Å) and 2 Rb at 3.38 and 3.66 Å", "As2": "2 In at 2.66 and 2.73 Å (79° apart), 2 Ba at 3.20 Å and 2 Rb at 3.38 Å"}, "shortest_distances_of_other_pairs_Å": {"In–In": 3.44, "Ba–In": 3.79, "Rb–In": 3.9}, "lowest_mixture_of_other_formulas": [{"formula": "Rb3In2As3", "space_group": "Cmce", "share_of_atoms": 0.533, "formation_energy_eV_per_atom": -0.592, "structure_is_by_analogy": true}, {"formula": "Ba3InAs3", "space_group": "Pnma", "share_of_atoms": 0.467, "formation_energy_eV_per_atom": -1.234, "structure_is_from": "the Materials Project"}], "energy_above_that_mixture_meV_per_atom": 66}, "structure": {"cell": {"a": 17.211, "b": 4.56, "c": 10.057, "beta": 117.77}, "sites": [["Rb", "4i", 0.0979, 0, 0.4339], ["Ba", "4i", 0.2364, 0, 0.1712], ["In", "4i", 0.4427, 0, 0.1016], ["As", "4i", 0.1186, 0, 0.8133], ["As", "4i", 0.3847, 0, 0.7986]], "relaxed_in": "r²SCAN+rVV10", "before_relaxation": {"source": "a calculated one from the Alexandria database", "space_group": "C2/m", "cell": {"a": 17.479, "b": 4.632, "c": 10.199, "beta": 115.96}, "sites": [["Rb", "4i", 0.0911, 0, 0.4251], ["Ba", "4i", 0.2312, 0, 0.1643], ["In", "4i", 0.441, 0, 0.1014], ["As", "4i", 0.1214, 0, 0.8121], ["As", "4i", 0.3885, 0, 0.8031]]}}, "notes_on_the_results": {"notes": ["With a gap as narrow as this crystal's, r²SCAN+rVV10 can put the wrong valley lowest, as it does in Ge.", "Through its 5 As, Ba shares edges with 4 Ba and 3 In, and corners with 4 In. Through its 4 As, In shares edges with 3 Ba and 1 In, and corners with 4 Ba and 2 In (In–As–In 109°). That count leaves out Rb.", "No moments survive from a start with parallel spins.", "The band gap is indirect, from the zone-boundary point k = (0, 0, 0.5) to Γ. The least direct gap lies at Γ. Here k is in the reciprocal axes of the conventional cell.", "In r²SCAN+rVV10, a gap as narrow as this crystal's is often half the real one, or less."], "on_the_method": {"known_error": "On compounds with a large volume per atom in our tests, it missed measured formation enthalpies by 0.06 eV per atom and volumes by 1.7% on average. Its competing phases and elements may have used any of our builds. Put on one zero, their energies agreed within 0.13 meV per atom in nine of ten, but about one magnetic run in fifty ended in another state."}}, "run_times": {"relaxation_and_ground_state": ["The learned potential PET-MAD, first guess at the structure, which DFT may not use (10 atoms): 9 s on 4 vCPUs (AMD EPYC).", "r²SCAN+rVV10 single point, 3 runs (10 atoms): from 15 s (48 k-points, light settings) to 29 s (36 k-points, spin-polarised) on 4 vCPUs (Intel Xeon), summing to 71 s.", "r²SCAN+rVV10 single point (10 atoms, 120 k-points): 4 s on 16 vCPUs (AMD EPYC).", "r²SCAN+rVV10 relaxation (10 atoms, 60 k-points, 8 steps): 23 s on 16 vCPUs (Intel Xeon).", "r²SCAN+rVV10 single point with band energies, 2 runs (10 atoms, 81 k-points): 10 s (bands at 30 k-points) and 21 s (bands at 133 k-points) on 16 vCPUs (Intel Xeon).", "r²SCAN+rVV10 single point with band energies, 2 runs (10 atoms, 81 k-points, bands at 10 k-points): 26 s each on 4 vCPUs (Intel Xeon).", "Together these used 24 vCPU-minutes."]}}